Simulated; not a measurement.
{"formula": "Ba5As4", "space_group": "Cmce", "property": "Bader charges", "method": {"name": "r²SCAN+rVV10, with Bader's analysis of the density", "program": "our DFT code", "known_error": "In our tests on over 100 crystals, our DFT code's and VASP's mean charges of an element differed by 0.01 e in the median, and by about 0.3 e at most, in perchlorates, where our DFT code's match a calculation with all the electrons."}, "notes": ["Sites are numbered by element in the order of the structure's list, and are given only where an element's atoms differ by 0.05 e or more.", "A Bader charge is not an oxidation state: in a salt it's usually smaller, and in an alloy it also counts how the atoms share the space.", "Our own script averages the atoms' charges, and gives any maximum of the density on a bond between two like atoms of a non-metal or metalloid to those atoms."], "caution": "The crystal's structure or ground state is in some doubt; see the notes after the results.", "values": {"mean_charges_e": {"Ba": 1.27, "As": -1.58}, "charges_of_unlike_sites_e": {"As1": -1.85, "As2": -1.32}, "mean_basin_volumes_Å3": {"Ba": 29.4, "As": 40.8}}, "structure": {"cell": {"a": 16.849, "b": 8.544, "c": 8.618}, "sites": [["Ba", "4a", 0, 0, 0], ["Ba", "16g", 0.1469, 0.1689, 0.3357], ["As", "8d", 0.198, 0, 0], ["As", "8f", 0, 0.1051, 0.6042]], "relaxed_in": "r²SCAN+rVV10", "starting_structure": "a calculated one from the Open Quantum Materials Database"}, "ground_state": {"method": "r²SCAN+rVV10", "program": "our DFT code", "energy_above_hull_meV_per_atom": 0, "magnetic_order": "none"}, "notes_on_the_results": {"notes": ["The remaining notes are on the crystal's structure and ground state.", "At its size, the gap in r²SCAN+rVV10 is typically 20 to 40% too narrow, by our tests, and can be under half the real one."]}, "run_times": {"this_property": ["Our DFT code, r²SCAN+rVV10 single point with Bader charges (18 atoms, 72 k-points): 16 s on 16 vCPUs (AMD EPYC)."]}}